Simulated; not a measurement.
{"step": "SiHOC(CH3)(CHC(CH3)(O))* → acac* + SiH*", "abbreviations": {"acac": "acetylacetonate, C5H7O2"}, "face": "Cu(111)", "about": "Part of a network of reactions for the thermal atomic layer deposition of Cu on itself. The slab was cut from the crystal at rev-vdW-DF2's lattice (a = 3.608 Å), and is 6.2 Å thick, with its lowest 50% of atoms held. In rev-vdW-DF2's tests of this slab with Cl, CO and an adatom, a finer k-mesh than the energies' moved an energy of adsorption by up to 0.02 eV (1.4%), a wider cell (where the site was the same) by 0.03 eV (2.2%), and more held layers by 0.04 eV (3.0%), where the percentages are of those energies' mean size.", "method": "Plane-wave PAW DFT in our DFT code. rev-vdW-DF2 made the structures and vibrations, from starts that learned potentials proposed, and r²SCAN+rVV10, optB88-vdW and RPBE are single points on those structures. optB88-vdW is close kin to rev-vdW-DF2, so their agreement shows little, and RPBE has no dispersion, so it binds large fragments too weakly. A star marks what is adsorbed. Each fragment is alone in its cell on a clean face, where a film that grows is crowded and rough. Energies are electronic, with no zero-point energy unless they say so. The slab is Cu64, with its lowest 32 atoms held, in a cell of 0.90 nm² by 25 Å, with a dipole correction. Its k-mesh is 2×2 shifted for structures and 4×4 shifted for energies, which are extrapolated from a Gaussian smearing of 0.2 eV. Each energy had a search for lower electronic states. rev-vdW-DF2's also tested for a magnet, and the other methods have spin only where it found one. Wavenumbers are with the slab held still, so by the reduced mass the stretch of a bond to one of its atoms is too low, by up to about half where that atom is much the lighter. Reactants and products are each at their lowest found, and apart, from runs that aren't among those timed here. Atoms count as bonded within 1.22 times the sum of their covalent radii plus 0.1 Å, and hollows of different stacking aren't told apart.", "search": "The learned potential PET-MAD began 18 scans and 40 guesses with the bonds half made, and refined the lowest, which it also tried at 24 other places. Another learned potential climbed from 32 copies of the lowest tops. DFT tried 4 of the lowest paths, and a lower one may exist. Moves between sites and conformers are taken to be faster than the step. One calculator jumped between all these structures, which is the likely cause of any warning on its trajectory's energy.", "known_errors": ["Against 15 barriers of small molecules on Ru, Rh, Ir and NiAl, derived from measurements (three are those of functionals that match molecular beams, one of them RPBE), the mean absolute error was 0.41 eV (46% of the mean size) in rev-vdW-DF2, 0.50 (55%) in r²SCAN+rVV10, 0.35 (39%) in optB88-vdW and 0.16 (18%) in RPBE. On average rev-vdW-DF2 put the 7 from the gas 0.56 eV (77%) too low, the 5 splittings on the surface 0.29 eV (31%) too low and the 3 recombinations 0.28 eV (22%) too high. In rev-vdW-DF2, 29 differences between them of over 0.2 eV (0.87 on average) were 58% off, and 86% had the right sign. So rev-vdW-DF2 missed our pass mark (0.2 eV and 25%, with differences under 50% off and 85% right in sign). RPBE met it. Trends between faces are barely tested. No measured case had a halogen, a precursor or a large ligand, or was on Mo or a silicide.", "A random 162 steps were searched again on PET-MAD alone, about three times as hard and from another seed. In rev-vdW-DF2 its top was over 0.1 eV lower (about 14% of a typical barrier) in 24, and that much higher in 11. Only 10 of the lower ones were converged saddles that lead to the products, and those were at most 0.5 eV lower.", "As a test of the program alone, VASP made r²SCAN+rVV10 single points on the same structures for 1099 steps of smaller fragments without spin. Its barriers differed from our DFT code's by a mean 0.004 eV (0.6% of their mean size), and by at most 0.03."], "outcome": "The top is a saddle that was converged on DFT's forces, with a negative curvature along its mode. DFT relaxations from its two sides gave the structures before and after it. Those could stop at 0.05 eV/Å, so either may be a shelf and no true minimum.", "top_above_the_reactants_eV": {"rev-vdW-DF2": 0.78, "r²SCAN+rVV10": 0.67, "optB88-vdW": 0.79, "RPBE": 0.76, "range": "0.12 eV, 16% of their mean size (0.12 eV without RPBE)"}, "reaction_energy_eV": {"rev-vdW-DF2": 0.58, "r²SCAN+rVV10": 0.39, "optB88-vdW": 0.59, "RPBE": 0.6, "range": "0.21 eV, 39% of their mean size (0.20 eV without RPBE)", "signs": "agree"}, "rates": {"about": "By transition-state theory, at kT/h over the highest in free energy of the top and the two sides, with no tunnelling, diffusion or count of equivalent paths. Where two fragments meet, a constant is per site, and is to be multiplied by both coverages. The adsorbate's atoms vibrate harmonically on a rigid slab, with imaginary modes and those under 50 cm⁻¹ raised to that, which understates the entropy of what is loosely bound.", "°C": [200, 300, 400], "forward": {"rev-vdW-DF2_zero_point_change_to_the_top_eV": -0.04, "rev-vdW-DF2_prefactor_over_the_top_at_300_°C_per_s": "3.6e+12", "log10_rate_constant_per_s": {"rev-vdW-DF2": [4.6, 6.0, 7.0], "r²SCAN+rVV10": [5.8, 7.0, 7.9], "optB88-vdW": [4.5, 5.9, 6.9], "RPBE": [4.8, 6.2, 7.2], "range": [1.3, 1.1, 1.0], "range_without_RPBE": [1.3, 1.1, 1.0]}}, "backward": {"rev-vdW-DF2_zero_point_change_to_the_top_eV": 0.0, "rev-vdW-DF2_prefactor_over_the_top_at_300_°C_per_s": "1.8e+12", "log10_rate_constant_per_s": {"rev-vdW-DF2": [10.1, 10.5, 10.7], "r²SCAN+rVV10": [9.3, 9.8, 10.2], "optB88-vdW": [10.1, 10.5, 10.7], "RPBE": [10.5, 10.8, 11.0], "range": [1.2, 1.0, 0.8], "range_without_RPBE": [0.8, 0.7, 0.5]}}}, "in_rev-vdW-DF2": {"apart": {"SiHOC(CH3)(CHC(CH3)(O))*": "O to 1 Cu; Si to 3 Cu", "acac*": "O to 2 Cu (×2)", "SiH*": "Si to 3 Cu"}, "along_the_path": {"before": {"eV_against_the_top_on_the_structures_mesh": -0.75, "parting_O14–Si15_Å": 1.74, "bonded": "O to 1 Cu; Si to 3 Cu"}, "top": {"eV_against_the_top_on_the_structures_mesh": 0.0, "parting_O14–Si15_Å": 2.72, "bonded": "O to 3 Cu; O to 1 Cu; Si to 3 Cu"}, "after": {"eV_against_the_top_on_the_structures_mesh": -0.01, "parting_O14–Si15_Å": 3.13, "bonded": "O to 3 Cu; O to 1 Cu; Si to 3 Cu"}}, "at_the_top": {"bonds_to_the_slab_Å": {"O6–Cu(s)": [2.13, 2.14, 2.16], "O14–Cu(s)": [2.13], "Si15–Cu(s)": [2.23, 2.23, 2.38]}, "own_bonds_Å": {"C1–C5": 1.5, "C5–O6": 1.31, "C5–C7": 1.39, "C7–C9": 1.42, "C9–C10": 1.51, "C9–O14": 1.27, "Si15–H16": 1.5}, "bader_charge_e": -0.38, "bader_charges_e": {"C1": 0.01, "C5": 0.68, "O6": -1.16, "C7": -0.04, "C9": 0.82, "C10": 0.01, "O14": -1.15, "Si15": 0.97}, "work_function_eV": {"clean": 5.02, "with_it": 3.84}, "d_band_centre_of_the_bonded_atoms_when_clean_eV": -2.44, "largest_move_of_a_slab_atom_Å": 0.16, "wavenumbers_cm-1": "29i 10i 45 78 92 129 138 144 148 166 202 208 212 328 347 358 411 485 526 533 627 629 782 902 922 998 1000 1010 1012 1187 1219 1339 1343 1351 1409 1419 1422 1425 1482 1549 2078 2914 2950 2958 3008 3043 3049 3102", "structure_Å": "C1 0.00 0.00 3.30; H2 -0.06 0.02 4.40; H3 0.01 1.03 2.91; H4 -0.91 -0.48 2.89; C5 1.21 -0.73 2.79; O6 1.34 -0.74 1.49; C7 2.09 -1.34 3.67; H8 1.82 -1.26 4.73; C9 3.29 -2.05 3.42; C10 4.00 -2.64 4.62; H11 3.46 -2.48 5.55; H12 4.13 -3.72 4.46; H13 5.01 -2.21 4.70; O14 3.85 -2.24 2.29; Si15 6.16 -3.50 1.65; H16 6.37 -3.60 3.13; Cu(s) 1.32 -2.28 0.01; Cu(s) 0.02 0.04 0.01; Cu(s) 2.68 0.07 0.01; Cu(s) 3.91 -2.21 0.16; Cu(s) 5.08 -4.52 -0.02; Cu(s) 7.70 -4.40 0.07; Cu(s) 6.49 -2.06 -0.02"}}, "run_times": ["a search for a fragment's poses with the learned potential PET-MAD (80 atoms): 822 s on 16 vCPUs (Intel Xeon).", "a search for a step's saddles with the learned potential PET-MAD (80 atoms): 1,044 s on 16 vCPUs (Intel Xeon).", "rev-vdW-DF2 search for a saddle and its ends in our DFT code, with the learned potential PET-MAD choosing the steps, 2 runs (80 atoms): 1,138 to 1,354 s each on 16 vCPUs (AMD EPYC, Intel Xeon).", "rev-vdW-DF2 relaxation of a slab in our DFT code (64 atoms): 33 s on 16 vCPUs (AMD EPYC).", "rev-vdW-DF2 single point on a slab in our DFT code, with a search for lower electronic states, 3 runs (64 to 80 atoms): 22 to 372 s each on 16 vCPUs (AMD EPYC).", "r²SCAN+rVV10 single point on a slab in our DFT code, with a search for lower electronic states, 2 runs (64 to 80 atoms): 210 to 404 s each on 16 vCPUs (AMD EPYC, Intel Xeon).", "optB88-vdW single point on a slab in our DFT code, with a search for lower electronic states, 2 runs (64 to 80 atoms): 73 to 178 s each on 16 vCPUs (AMD EPYC, Intel Xeon).", "RPBE single point on a slab in our DFT code, with a search for lower electronic states, 2 runs (64 to 80 atoms): 50 to 56 s each on 16 vCPUs (AMD EPYC).", "searches for saddles and their ends with a learned potential, and not DFT (80 atoms): 14 s on one shared H100.", "rev-vdW-DF2 force constants of an adsorbate by finite differences in our DFT code, 3 runs (80 atoms): 661 to 1,258 s each on 16 vCPUs (AMD EPYC, Intel Xeon)."]}